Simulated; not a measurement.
{"formula": "SiP2O7", "space_group": "P6_3/m", "property": "point defect", "of": {"defect": "As on Si's site"}, "method": {"name": "r²SCAN supercell at one k-point, searched from several starting structures in PBEsol, corrected for its size, and set against HSE06's band edges", "program": "VASP 6.6.1, with our DFT code for the band edges and the permittivity, and pydefect 0.10.1 for the correction"}, "notes": ["Charges from +1 to −1 were calculated, in a supercell of 80 atoms whose images lie 9.4 Å apart. There, at one mean-value k-point, away from Γ, VASP relaxed eleven defect structures with PBEsol, and then, with r²SCAN, the best at each charge that the defect held. A relaxation stops, often at its first step in the second functional, once it is predicted to gain under 4 meV more in the first or 8 meV in the second, and that gain is counted. One that runs out of steps may have up to 50 meV left. The size correction (after Kumagai and Oba) uses a static permittivity of 5.6 to 6.1 by axis.", "Only the nearest neighbours are listed, so longer bonds may be left out.", "The remaining notes are on the crystal's structure and ground state.", "A real form can lie above another if it is made at high pressure or temperature. DFT can also misrank two forms, as r²SCAN puts rutile above anatase, and hcp Co above bcc.", "The gap in r²SCAN is typically 20 to 30% too narrow, by our tests."], "caution": "Some of these results are doubtful; see the notes after them.", "structure": {"cell": {"a": 4.718, "c": 12.032}, "sites": [["Si", "2b", 0, 0, 0], ["P", "4f", "1/3", "2/3", 0.12], ["O", "2c", "1/3", "2/3", 0.25], ["O", "12i", 0.0637, 0.3298, 0.086]], "relaxed_in": "r²SCAN", "starting_structure": "a measured one from the Crystallography Open Database"}, "values": {"stable_charges": null, "transition_levels": null, "formation_energy_with_fermi_level_at_valence_band_top_eV": null, "formation_energy_with_fermi_level_in_mid_gap_eV": null}, "ground_state": {"method": "r²SCAN", "program": "our DFT code", "energy_above_hull_meV_per_atom": 6, "magnetic_order": "none"}, "notes_on_the_results": {"notes": ["The band edges are HSE06's, by our DFT code, 8.2 eV apart. Aligned by the mean electrostatic potential, HSE06's valence-band top lies 0.90 eV below r²SCAN's, and its conduction-band bottom 0.32 eV above r²SCAN's, whose gap is 6.96 eV with the supercell's settings. Unless it is said below, a deep level stays put while those edges move, so its depth changes by that edge's shift.", "The defect's levels aren't settled, since at a charge of −1 a run didn't finish or didn't settle.", "The study goes on without counting those runs of the defect, so none of the numbers below is settled. As the Fermi level rises through the gap, the defect's charge goes from +1 to 0, then −1. (+1/0) isn't settled: it comes out 3.61 eV above the valence-band top and 4.58 eV below the conduction-band bottom, but would move towards the trapped hole's level by as much as that one is too deep. The crossing (+1/−1) doesn't depend on that, and lies 3.94 eV above the valence-band top. (0/−1) lies 4.27 eV above the valence-band top and 3.92 eV below the conduction-band bottom: its hole traps itself on a single As (one with 6 O neighbours). That comes from the closed shell's own orbital, counted from the band edge, which avoids the self-interaction that spreads such a carrier. This level moves with that edge, so HSE06's shift is no part of its depth. In our tests a carrier that spreads this far over its neighbours came out 0.2 to 0.3 eV too deep in a cell of the usual size.", "At a charge of +1, it has 6 O at 1.81 Å, where Si had 6 O at 1.77 Å. At a charge of −1, it has 6 O at 2.00 to 2.18 Å, where Si had 6 O at 1.77 Å. At a charge of 0 the defect has the trapped hole. 39% of its orbital is on one As, with 48% in all on six O nearby. The As's 6 bonds to O, of 2.00 to 2.18 Å, shorten by between 0.09 and 0.20 Å.", "Formation energy, not settled: 0.83 eV with the Fermi level in mid-gap (−2.78 eV at the valence-band top and −3.09 eV at the conduction-band bottom), under the conditions of growth that favour the defect most, with chemical potentials, counted from the elements at 0 K, of −2.17 eV for As and −7.99 eV for Si, in equilibrium with O₂ gas at 1000 K and 1 bar, solid P₂O₅ from the Materials Project and solid AsPO₄ from the Materials Project. Where the energy is below zero, the defect would form until it had moved the Fermi level.", "At a charge of 0 the defect can capture an electron from the conduction-band bottom, which frees 3.92 eV. Its luminescence isn't settled, since its levels aren't, so these numbers are only for information. The atoms then move, by 2.7 amu^½ Å in mass-weighted distance, and give 1.65 eV to phonons, so the emission peaks at 2.27 eV. Of that relaxation, 0.39 eV is the correction for the cell's size, mostly for the ions' polarisation beyond it. The motion and its forces are only those within the cell. By the forces that set off that motion, the phonons' mean energy is 97 meV, and so the Huang–Rhys factor is 17. That makes the band 0.94 eV wide at half its height in the cold, and 0.96 eV at 300 K. The two states' parabolas cross 0.78 eV up, which is the classical barrier to capture without light. Any error in HSE06's gap passes into these energies.", "At a charge of −1 at least one starting structure didn't settle, or rearranged the whole cell, and is left out.", "The remaining notes are on the crystal's structure and ground state.", "The crystal's relaxation began in space group P6_3 with 20 atoms in the primitive cell, and ended within 0.03 Å of the higher symmetry of space group P6_3/m.", "The crystal lies 6 meV per atom above another structure of this formula, a measured one (COD 8103663) in space group P2_1/c."], "on_the_method": {"known_error": "Twenty donors' levels were 0.15 eV from measured ones on average, but the seven deeper than 0.1 eV were 0.4 off and the worst 1.4; formation energies were 0.5 eV off for Schottky and Frenkel pairs, nearly all in halides, and a like calculation of neutral oxygen vacancies was 0.8 eV off."}}, "run_times": {"this_property": ["Our DFT code, r²SCAN single point (20 atoms, 50 k-points): 8 s on 4 vCPUs (AMD EPYC).", "Our DFT code, HSE06 single point with band energies (20 atoms, 32 k-points, bands at 1 k-point): 27 s on 16 vCPUs (AMD EPYC).", "Our DFT code, r²SCAN single point with band energies (20 atoms, 108 k-points, bands at 4 k-points): 10 s on 4 vCPUs (AMD EPYC).", "Our DFT code, r²SCAN DFPT Γ-point phonons, permittivity and Born charges with their ground state (20 atoms, 50 k-points, further k-points of its own for the field's response): 24 s on 16 vCPUs (AMD EPYC).", "pydefect, finite-size charge corrections, 16 runs: 3 s each on 4 vCPUs (AMD EPYC), summing to 48 s.", "Its runs, timed or not, include those on the perfect crystal, and any on an element, but not those behind its hull of competing phases."]}}